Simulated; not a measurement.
{"molecule": "Zr(SiMe3)Cl3", "what": "The cross section and rate for the ionisation of trichloro(trimethylsilyl)zirconium by electrons, with its polarisability, in the gas", "formula": "C3H9Cl3SiZr", "ligands": {"SiMe3": "trimethylsilyl"}, "about": "Each species is calculated as one molecule in vacuum, in its lowest form found. Molecules are chosen to fill series, and some have never been made.", "series": ["The ions of M(SiMe3)Cl3, in the gas", "The ions of ZrCl3X, in the gas"], "method": {"structure": "The lowest form found of the neutral, a singlet, from starts that the learned potential OrbMol-v2 proposed. It was relaxed in ωB97X-D3(BJ), in PySCF.", "cross_section": "The binary-encounter-Bethe (BEB) model of Kim and Rudd (Phys. Rev. A 50, 3954), a formula with no fitted constant, on the binding and kinetic energies of Hartree–Fock orbitals from PySCF 2.15.1. Those are in def2-TZVP. The level with the largest share (98%) of the orbital that ωB97X-D3(BJ)'s ion lacks is moved to ωB97M-V's vertical ionisation energy, as is any that lies above that, and the others keep Hartree–Fock's energies, which are often too deep. The rates depend strongly on those levels, so they're rougher than the peak. It's the total over all the ions that a collision gives, but leaves out excitation followed by autoionisation. Orbitals of like energies are listed together. Atoms beyond Ne have that basis uncontracted, and SBKJC core potentials, after Huo and Kim (Chem. Phys. Lett. 319, 576). Ionisation from those cores is left out.", "on_G₀W₀'s_levels": "The same sum, on ωB97X-D3(BJ)'s orbitals in that basis, with their binding energies from PySCF's G₀W₀ (density-fitted, by analytic continuation), and with no level moved. Each estimates a band of the photoelectron spectrum, without spin–orbit coupling, though beyond about 20 eV a real band often breaks up into satellites. Levels that DFT puts deeper than 40 eV only keep DFT's energies, and are marked so. A level's make-up is Löwdin's, in the free atoms' orbitals.", "dipole_and_polarisability": "ωB97M-V without its VV10 term, in PySCF, with all electrons in x2c-TZVPPall and diffuse functions. The polarisability is the electronic part alone, from the dipole in small static fields."}, "checks_against_measurements": ["On 1 measured peak cross section of a transition metal's compound, BEB on Hartree–Fock's levels is off by 0.30 Å² (2.0%), but that is too few to judge. BEB on G₀W₀'s levels is off by 9.7%.", "The rates, and the cross sections away from the peak, aren't checked.", "On 23 measured first photoelectron bands of transition metals' compounds (mostly closed shells), G₀W₀ is off by a mean of 0.25 eV (2.6%) and at most 0.7 eV, which passes the limit of 5% that was set beforehand. Their deeper levels aren't checked.", "On 16 measured polarisabilities (of hydrides, halides, three metallocenes and OsO4), ωB97M-V is off by a mean of 0.31 Å³ (3.6%), which passes the limit of 6% that was set beforehand, as do its trends. It had no case like this one, so this counts as unchecked."], "vertical_ionisation_energy_eV": {"ωB97M-V": 8.55, "PBE0-D3(BJ)": 8.34, "r²SCAN-D4": 8.19, "B2GP-PLYP-D3(BJ)": 8.46}, "Hartree–Fock_orbitals_[binding_eV,kinetic_eV,electrons]": [[9.5, 25.4, 2, "moved to the ionisation energy"], [11.9, 28.0, 4], [12.7, 23.4, 2], [13.1, 22.8, 6], [13.4, 22.5, 4], [14.2, 25.6, 4], [14.6, 25.5, 4], [14.9, 25.5, 4], [15.5, 23.4, 6], [17.2, 19.2, 2], [25.2, 33.0, 4], [26.4, 28.4, 2], [29.2, 16.7, 4], [29.6, 15.0, 2], [43.2, 40.4, 6], [70.6, 27.8, 2], [305.0, 435.9, 6]], "BEB_cross_section_Å²": {"10 eV": 0.325, "12 eV": 0.771, "15 eV": 2.93, "20 eV": 9.1, "30 eV": 17.2, "50 eV": 23.5, "70 eV": 24.7, "100 eV": 23.8, "200 eV": 18.5, "500 eV": 10.7, "1000 eV": 6.41}, "its_peak": {"eV": 71, "Å²": 24.7}, "BEB_rate_coefficient_for_Maxwellian_electrons_m³_per_s": {"kT = 2 eV": {"value": 5.8e-16, "with_the_methods'_highest_and_lowest_ionisation_energies": [5.8e-16, 6.8e-16]}, "kT = 3 eV": {"value": 4.7e-15, "with_the_methods'_highest_and_lowest_ionisation_energies": [4.7e-15, 5.1e-15]}, "kT = 5 eV": {"value": 3.2e-14, "with_the_methods'_highest_and_lowest_ionisation_energies": [3.2e-14, 3.3e-14]}, "kT = 10 eV": {"value": 1.7e-13, "with_the_methods'_highest_and_lowest_ionisation_energies": [1.7e-13, 1.7e-13]}}, "on_G₀W₀'s_levels": {"G₀W₀_levels_[binding_eV,kinetic_eV,electrons,make-up]": [[8.7, 26.2, 2, "33% Si 3p, 31% Zr 4d"], [11.1, 28.6, 4, "67% C 2p"], [11.9, 23.7, 2, "99% Cl 3p"], [12.2, 23.3, 6, "94% Cl 3p"], [12.5, 23.1, 4, "87% Cl 3p"], [13.1, 25.9, 4, "78% Cl 3p"], [13.5, 24.7, 2, "85% Cl 3p"], [13.9, 26.4, 6, "58% C 2p, 37% H 1s"], [14.5, 23.6, 6, "57% C 2p, 32% H 1s"], [15.6, 19.5, 2, "51% C 2p, 28% Si 3s"], [22.1, 33.9, 4, "52% C 2s, 37% H 1s"], [23.0, 28.4, 2, "49% C 2s, 33% H 1s"], [24.5, 16.1, 6, "90% Cl 3s"], [38.0, 40.3, 6, "97% Zr 4p"], [62.2, 27.9, 2, "97% Zr 4s", "DFT's"], [279.1, 435.5, 6, "99% C 1s", "DFT's"]], "BEB_cross_section_Å²": {"10 eV": 0.284, "12 eV": 0.921, "15 eV": 4.4, "20 eV": 11.5, "30 eV": 20.5, "50 eV": 27.2, "70 eV": 28.1, "100 eV": 26.8, "200 eV": 20.6, "500 eV": 11.8, "1000 eV": 7.05}, "its_peak": {"eV": 68, "Å²": 28.1}, "BEB_rate_coefficient_for_Maxwellian_electrons_m³_per_s": {"kT = 2 eV": 7.3e-16, "kT = 3 eV": 6.1e-15, "kT = 5 eV": 4e-14, "kT = 10 eV": 2.1e-13}, "agreement": "Its first level, at 8.67 eV, is 1% above ωB97M-V's vertical ionisation energy. Its peak is 14% above that on Hartree–Fock's levels, and its rate at kT = 3 eV is 30% above theirs."}, "in_ωB97M-V": {"dipole_moment_D": 1.01, "mean_polarisability_Å³": 22.9}, "atoms_in_ωB97X-D3(BJ)_Å": "Zr 0.000 0.000 0.000; C -0.471 3.422 -1.427; Si 0.617 1.922 -1.747; C 2.426 2.391 -1.536; C 0.323 1.280 -3.490; H -1.538 3.174 -1.541; H -0.231 4.227 -2.143; H -0.319 3.817 -0.410; H 2.625 2.770 -0.521; H 3.087 1.527 -1.713; H 2.702 3.182 -2.254; H 0.948 0.399 -3.702; H -0.730 0.995 -3.638; H 0.571 2.059 -4.231; Cl 1.491 -1.647 -0.688; Cl -2.244 -0.303 -0.531; Cl 0.482 1.109 1.986", "run_times": ["ωB97X-D3(BJ) relaxations of a neutral species, with its vibrations, and its single points in four functionals and with spin–orbit coupling, and its ions at that structure, its Hartree–Fock orbitals and its dipole in small fields, in PySCF (17 atoms): 2,166 s on 8 vCPUs (AMD EPYC).", "ωB97X-D3(BJ) single points of a neutral and its cation, with the neutral's Hartree–Fock orbitals and G0W0 levels, in PySCF (17 atoms): 330 s on 8 vCPUs (AMD EPYC)."]}